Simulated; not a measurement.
{"material": "Cu₃Au(111) on B-ended Mo₂B(001) (CuAl₂ structure)", "family": "metal films on borides", "design": {"metal": "Cu3Au(111)", "substrate": "Mo2B(001):B"}, "interface": "Cu₃Au(111) on B-ended Mo₂B(001) (CuAl₂ structure)", "metal_structure": "L1₂", "model": "A clean film on a clean face, at 0 K. It is strained to a common cell with at least six of its atoms to a layer, and never to a smaller one or a multiple of that, even where the two lattices match, so it usually meets the face at many different sites. The work of adhesion is the work to part them, or twice the metal's surface energy if that is less. The contact angle follows from it by the Young–Dupré equation.", "method": "r²SCAN+rVV10 with PAW at 450 eV, in the DFT code. The learned potential PET-MAD searched for the face's reconstruction and the film's placing, and DFT relaxed the lowest that it found, with the ceramic's lower half held and the film's outer layers rigid. There is no dipole correction. Each material's crystal and surface energy, and an insulator's band edges, were calculated once beforehand, and aren't among this design's timed runs.", "check_against_measurements": {"summary": "The work of adhesion was compared with published wetting, mostly read at second hand (Samsonov 1973, Passerone 2006 and 2007, and others). Nearly all is of liquid drops, whose works were divided by 0.78, the median ratio of the liquids' measured tensions to the calculated surface energies. On 18 pairs, changes were 1.21 J/m² off, against 1.36 for predicting none. All 18 were calculated to wet fully, though 13 were measured at over 90°, perhaps on oxidised faces. Each value is then twice the metal's surface energy, whatever the substrate. With one disputed pair, Cu on TiB₂, the method is no better than predicting no change. The height is unchecked. Those pairs are all on TiB₂, ZrB₂ and HfB₂, so the other borides are unchecked, as are films of Sb, Bi and compounds.", "properties": {"work of adhesion": {"bar": "missed, with an error in a change of 1.21 J/m² where at most 0.45 was allowed, and 55% of signs right where 80% were needed", "least_change_taken_as_resolved": "1.3 J/m²"}}}, "warnings": ["This face's ending names its highest atoms, or an ionic crystal's highest cation, which needn't make up its whole outer plane.", "To fit the cell, the film is strained by over 7% in one direction, far more than a thick film would hold. The work to part is that strained film's, while the metal's surface energy, which sets the contact angle and caps the work of adhesion, is the unstrained one.", "The film is perfectly ordered, and none of its elements is let gather at a face. Its contact angle is only formal."], "work_of_adhesion_J_per_m2": 3.23, "work_to_part_J_per_m2": 3.23, "work_to_part_before_sides_relax_J_per_m2": 3.54, "work_to_part_by_PET_MAD_J_per_m2": 2.64, "given_back_as_sides_relax_J_per_m2": {"film": 0.17, "ceramic": 0.14}, "contact_angle_degrees": 10, "metal_surface_energy_J_per_m2": 1.63, "ceramic_surface_energy_mean_of_both_faces_J_per_m2": 3.36, "first_layer_above_highest_ceramic_atom_angstrom": 1.6, "first_layer_to_nearest_ceramic_atom": {"Au–Mo": {"least_angstrom": 2.76, "mean_angstrom": 2.8, "film_atoms": 4, "film_atoms_near_the_least": 4, "near_means_within_angstrom": 0.35}, "Au–B": {"least_angstrom": 2.25, "mean_angstrom": 2.42, "film_atoms": 4, "film_atoms_near_the_least": 4, "near_means_within_angstrom": 0.35}, "Cu–Mo": {"least_angstrom": 2.59, "mean_angstrom": 2.75, "film_atoms": 12, "film_atoms_near_the_least": 12, "near_means_within_angstrom": 0.35}, "Cu–B": {"least_angstrom": 2.0, "mean_angstrom": 2.26, "film_atoms": 12, "film_atoms_near_the_least": 8, "near_means_within_angstrom": 0.35}}, "in_the_top_angstrom_of_a_cell_of_the_bare_face": "2 B and 4 Mo", "area_angstrom2": 91.7, "film_principal_strains": [0.0523, -0.0886], "angle_as_laid_between_film_shortest_in_plane_bond_and_face_shortest_repeat_degrees": 0.0, "k_mesh": [5, 2, 1], "crystals": ["Mo₂B is indexed in I4/mcm, with a = 5.530 Å, c = 4.740 Å, as DFT relaxed it. It started from the Crystallography Open Database's entry 1511240, which PET-MAD relaxed first.", "Cu₃Au is indexed in Pm-3m, with a = 3.716 Å, as DFT relaxed it. It started from the Crystallography Open Database's entry 9013496, which PET-MAD relaxed first."], "structure_relaxed_by_PET_MAD": {"cell_angstrom": [[5.53, 0.0, 0.0], [0.0, 16.59, 0.0], [0.0, 0.0, 27.06]], "elements": ["Mo", "Mo", "Mo", "Mo", "Mo", "Mo", "Mo", "Mo", "Mo", "Mo", "Mo", "Mo", "B", "B", "B", "B", "B", "B", "Mo", "Mo", "Mo", "Mo", "Mo", "Mo", "Mo", "Mo", "Mo", "Mo", "Mo", "Mo", "B", "B", "B", "B", "B", "B", "Mo", "Mo", "Mo", "Mo", "Mo", "Mo", "Mo", "Mo", "Mo", "Mo", "Mo", "Mo", "B", "B", "B", "B", "B", "B", "Mo", "Mo", "Mo", "Mo", "Mo", "Mo", "Mo", "Mo", "Mo", "Mo", "Mo", "Mo", "B", "B", "B", "B", "B", "B", "Cu", "Cu", "Cu", "Cu", "Cu", "Cu", "Cu", "Cu", "Cu", "Cu", "Cu", "Cu", "Au", "Au", "Au", "Au", "Cu", "Cu", "Cu", "Cu", "Cu", "Cu", "Cu", "Cu", "Cu", "Cu", "Cu", "Cu", "Au", "Au", "Au", "Au", "Cu", "Cu", "Cu", "Cu", "Cu", "Cu", "Cu", "Cu", "Cu", "Cu", "Cu", "Cu", "Au", "Au", "Au", "Au", "Cu", "Cu", "Cu", "Cu", "Cu", "Cu", "Cu", "Cu", "Cu", "Cu", "Cu", "Cu", "Au", "Au", "Au", "Au"], "positions_angstrom": [[3.636, 0.998, 5.507], [3.636, 6.528, 5.507], [3.636, 12.058, 5.507], [0.992, 1.898, 5.504], [0.992, 7.428, 5.504], [0.992, 12.958, 5.504], [1.894, 4.54, 5.502], [1.894, 10.07, 5.502], [1.894, 15.6, 5.502], [4.539, 3.633, 5.5], [4.539, 9.163, 5.5], [4.539, 14.693, 5.5], [2.765, 2.768, 6.698], [2.765, 8.298, 6.698], [2.765, 13.829, 6.698], [5.53, 16.589, 6.406], [5.53, 5.529, 6.406], [5.53, 11.059, 6.406], [0.936, 3.733, 7.783], [0.936, 9.263, 7.783], [0.936, 14.793, 7.783], [3.732, 4.594, 7.783], [3.732, 10.124, 7.783], [3.732, 15.654, 7.783], [4.595, 1.799, 7.784], [4.595, 7.329, 7.784], [4.595, 12.859, 7.784], [1.799, 0.935, 7.784], [1.799, 6.465, 7.784], [1.799, 11.995, 7.784], [2.765, 2.765, 8.983], [2.765, 8.295, 8.983], [2.765, 13.825, 8.983], [0.0, 0.0, 8.982], [0.0, 5.53, 8.982], [0.0, 11.06, 8.982], [3.72, 0.937, 10.173], [3.693, 6.465, 10.21], [3.694, 12.019, 10.21], [0.952, 1.837, 10.174], [0.919, 7.343, 10.201], [0.95, 12.895, 10.214], [1.82, 4.593, 10.216], [1.816, 10.125, 10.174], [1.85, 15.632, 10.201], [4.596, 3.721, 10.211], [4.57, 9.228, 10.173], [4.598, 14.756, 10.209], [0.04, 0.0, 11.382], [-0.018, 5.526, 11.467], [-0.024, 11.059, 11.385], [2.79, 2.765, 11.395], [2.726, 8.297, 11.393], [2.783, 13.822, 11.472], [0.997, 3.703, 12.582], [0.817, 9.171, 12.448], [0.952, 14.774, 12.554], [3.693, 4.569, 12.595], [3.6, 10.167, 12.461], [3.803, 15.644, 12.582], [4.694, 1.87, 12.46], [4.493, 7.348, 12.582], [4.604, 12.863, 12.588], [1.946, 0.873, 12.445], [1.816, 6.476, 12.549], [1.768, 11.995, 12.582], [2.813, 2.668, 13.269], [2.657, 8.378, 13.311], [2.796, 13.83, 13.385], [0.106, 0.086, 13.306], [-0.023, 5.538, 13.385], [-0.051, 10.966, 13.27], [8.283, 7.527, 15.146], [5.241, 20.043, 14.945], [7.961, 15.856, 14.843], [5.474, 11.666, 15.15], [7.16, 9.806, 14.851], [4.178, 22.214, 15.024], [6.703, 18.1, 14.856], [4.15, 13.926, 15.014], [5.905, 7.56, 14.823], [8.386, 19.959, 15.147], [5.583, 15.826, 15.143], [8.623, 11.753, 14.92], [4.333, 9.453, 15.029], [6.967, 21.917, 15.115], [4.0, 17.749, 15.034], [6.891, 13.624, 15.117], [5.682, 9.051, 17.187], [8.384, 21.499, 17.244], [5.557, 17.35, 17.199], [8.379, 13.192, 17.228], [4.188, 11.052, 17.246], [6.96, 6.922, 17.255], [4.146, 19.351, 17.248], [6.906, 15.216, 17.257], [8.305, 9.053, 17.196], [5.491, 21.489, 17.235], [8.185, 17.345, 17.192], [5.478, 13.2, 17.243], [6.987, 11.167, 17.179], [4.234, 7.037, 17.22], [6.88, 19.462, 17.183], [4.103, 15.33, 17.22], [8.314, 10.581, 19.415], [5.549, 23.024, 19.415], [8.314, 18.876, 19.415], [5.549, 14.729, 19.415], [4.167, 8.507, 19.415], [6.932, 20.95, 19.415], [4.167, 16.802, 19.415], [6.932, 12.655, 19.415], [5.549, 10.581, 19.415], [8.314, 23.024, 19.415], [5.549, 18.876, 19.415], [8.314, 14.729, 19.415], [6.932, 8.507, 19.415], [4.167, 20.95, 19.415], [6.932, 16.802, 19.415], [4.167, 12.655, 19.415], [8.314, 7.816, 21.56], [5.549, 20.259, 21.56], [8.314, 16.111, 21.56], [5.549, 11.964, 21.56], [6.932, 9.89, 21.56], [4.167, 22.333, 21.56], [6.932, 18.185, 21.56], [4.167, 14.037, 21.56], [5.549, 7.816, 21.56], [8.314, 20.259, 21.56], [5.549, 16.111, 21.56], [8.314, 11.964, 21.56], [4.167, 9.89, 21.56], [6.932, 22.333, 21.56], [4.167, 18.185, 21.56], [6.932, 14.037, 21.56]]}, "structure_relaxed_by_DFT": {"cell_angstrom": [[5.53, 0.0, 0.0], [0.0, 16.59, 0.0], [0.0, 0.0, 27.06]], "elements": ["Mo", "Mo", "Mo", "Mo", "Mo", "Mo", "Mo", "Mo", "Mo", "Mo", "Mo", "Mo", "B", "B", "B", "B", "B", "B", "Mo", "Mo", "Mo", "Mo", "Mo", "Mo", "Mo", "Mo", "Mo", "Mo", "Mo", "Mo", "B", "B", "B", "B", "B", "B", "Mo", "Mo", "Mo", "Mo", "Mo", "Mo", "Mo", "Mo", "Mo", "Mo", "Mo", "Mo", "B", "B", "B", "B", "B", "B", "Mo", "Mo", "Mo", "Mo", "Mo", "Mo", "Mo", "Mo", "Mo", "Mo", "Mo", "Mo", "B", "B", "B", "B", "B", "B", "Cu", "Cu", "Cu", "Cu", "Cu", "Cu", "Cu", "Cu", "Cu", "Cu", "Cu", "Cu", "Au", "Au", "Au", "Au", "Cu", "Cu", "Cu", "Cu", "Cu", "Cu", "Cu", "Cu", "Cu", "Cu", "Cu", "Cu", "Au", "Au", "Au", "Au", "Cu", "Cu", "Cu", "Cu", "Cu", "Cu", "Cu", "Cu", "Cu", "Cu", "Cu", "Cu", "Au", "Au", "Au", "Au", "Cu", "Cu", "Cu", "Cu", "Cu", "Cu", "Cu", "Cu", "Cu", "Cu", "Cu", "Cu", "Au", "Au", "Au", "Au"], "positions_angstrom": [[3.636, 0.998, 5.507], [3.636, 6.528, 5.507], [3.636, 12.058, 5.507], [0.992, 1.898, 5.504], [0.992, 7.428, 5.504], [0.992, 12.958, 5.504], [1.894, 4.54, 5.502], [1.894, 10.07, 5.502], [1.894, 15.6, 5.502], [4.539, 3.633, 5.5], [4.539, 9.163, 5.5], [4.539, 14.693, 5.5], [2.765, 2.768, 6.698], [2.765, 8.298, 6.698], [2.765, 13.829, 6.698], [5.53, 16.589, 6.406], [5.53, 5.529, 6.406], [5.53, 11.059, 6.406], [0.936, 3.733, 7.783], [0.936, 9.263, 7.783], [0.936, 14.793, 7.783], [3.732, 4.594, 7.783], [3.732, 10.124, 7.783], [3.732, 15.654, 7.783], [4.595, 1.799, 7.784], [4.595, 7.329, 7.784], [4.595, 12.859, 7.784], [1.799, 0.935, 7.784], [1.799, 6.465, 7.784], [1.799, 11.995, 7.784], [2.765, 2.765, 8.983], [2.765, 8.295, 8.983], [2.765, 13.825, 8.983], [0.0, 0.0, 8.982], [0.0, 5.53, 8.982], [0.0, 11.06, 8.982], [3.728, 0.937, 10.147], [3.698, 6.474, 10.19], [3.7, 12.018, 10.18], [0.956, 1.832, 10.145], [0.924, 7.342, 10.171], [0.952, 12.881, 10.192], [1.817, 4.585, 10.192], [1.811, 10.124, 10.145], [1.847, 15.634, 10.171], [4.595, 3.722, 10.179], [4.567, 9.228, 10.148], [4.598, 14.768, 10.188], [0.048, 0.006, 11.35], [-0.017, 5.53, 11.45], [-0.024, 11.056, 11.339], [2.793, 2.762, 11.35], [2.721, 8.302, 11.362], [2.786, 13.824, 11.457], [1.003, 3.704, 12.558], [0.802, 9.156, 12.426], [0.955, 14.779, 12.542], [3.69, 4.566, 12.573], [3.589, 10.18, 12.438], [3.806, 15.638, 12.564], [4.706, 1.887, 12.436], [4.493, 7.346, 12.566], [4.61, 12.865, 12.569], [1.969, 0.862, 12.425], [1.819, 6.484, 12.541], [1.768, 12.002, 12.56], [2.816, 2.657, 13.249], [2.655, 8.403, 13.288], [2.798, 13.83, 13.381], [0.111, 0.108, 13.284], [-0.023, 5.536, 13.379], [-0.049, 10.956, 13.243], [8.271, 7.53, 15.091], [5.242, 20.05, 14.92], [7.977, 15.869, 14.871], [5.459, 11.696, 15.099], [7.157, 9.815, 14.8], [4.152, 22.223, 14.981], [6.698, 18.112, 14.802], [4.167, 13.932, 14.978], [5.871, 7.57, 14.872], [8.395, 19.99, 15.105], [5.583, 15.826, 15.09], [8.609, 11.756, 14.913], [4.325, 9.474, 15.008], [6.959, 21.925, 15.095], [4.0, 17.768, 15.012], [6.892, 13.633, 15.1], [5.688, 9.058, 17.139], [8.381, 21.506, 17.212], [5.553, 17.36, 17.163], [8.383, 13.203, 17.194], [4.191, 11.06, 17.213], [6.959, 6.926, 17.222], [4.137, 19.355, 17.216], [6.898, 15.221, 17.224], [8.306, 9.065, 17.162], [5.475, 21.499, 17.194], [8.17, 17.354, 17.142], [5.476, 13.21, 17.214], [6.983, 11.178, 17.125], [4.226, 7.049, 17.169], [6.875, 19.473, 17.129], [4.102, 15.344, 17.17], [8.313, 10.577, 19.349], [5.548, 23.02, 19.349], [8.313, 18.873, 19.349], [5.548, 14.725, 19.349], [4.166, 8.504, 19.349], [6.931, 20.946, 19.349], [4.166, 16.799, 19.349], [6.931, 12.651, 19.349], [5.548, 10.577, 19.349], [8.313, 23.02, 19.349], [5.548, 18.873, 19.349], [8.313, 14.725, 19.349], [6.931, 8.504, 19.349], [4.166, 20.946, 19.349], [6.931, 16.799, 19.349], [4.166, 12.651, 19.349], [8.313, 7.812, 21.494], [5.548, 20.255, 21.494], [8.313, 16.108, 21.494], [5.548, 11.96, 21.494], [6.931, 9.886, 21.494], [4.166, 22.329, 21.494], [6.931, 18.181, 21.494], [4.166, 14.034, 21.494], [5.548, 7.812, 21.494], [8.313, 20.255, 21.494], [5.548, 16.108, 21.494], [8.313, 11.96, 21.494], [4.166, 9.886, 21.494], [6.931, 22.329, 21.494], [4.166, 18.181, 21.494], [6.931, 14.034, 21.494]]}, "run_times": ["search of a film's placings with PET-MAD (136 atoms): 85 s on 16 vCPUs (Intel Xeon).", "r²SCAN+rVV10 relaxation of a slab, 5 runs (64 to 136 atoms): 56 to 440 s each on 16 vCPUs (AMD EPYC, Intel Xeon)."]}